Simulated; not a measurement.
{"defect": "F in place of O", "place": "2.5 Å from the electrode's outer plane at interface 1", "stack": "amorphous SiO₂ between TaN(001) electrodes with 4.0 more O per nm²", "series": ["F in place of O, in a stack of amorphous SiO₂ between TaN(001) electrodes with 4.0 more O per nm², by its depth", "Impurities in place of O at interface 1, in a stack of amorphous SiO₂ between TaN(001) electrodes with 4.0 more O per nm², by the element", "F in place of O at the interface, for amorphous SiO₂ between electrodes, by the electrode"], "model": "The clean cell has 281 atoms and an area of 126 Å², with sides of 11.2 and 11.2 Å. It repeats the electrode and the oxide with no vacuum, so it's a shorted capacitor with two interfaces, whose outer planes of metal are 19.9 Å apart. The electrode is 5 atomic planes of stoichiometric rock-salt TaN(001). It has r²SCAN's lattice. The oxide has 5 O atoms beyond its formula for each interface. The learned potential PET-MAD melted the oxide and cooled it over 19 ps to its bulk's density, with springs that kept the electrode whole, the silica fully bonded and the layers from mixing. r²SCAN took the lowest of 3 such stacks, tried 28 local disturbances on it (none of the last round lowered it by over 0.06 eV), and relaxed its atoms and period. It is one model, and a real interface has many structures. A barrier comes from a straight line through the oxide's inner potentials, extended towards the metal, though in a glass they can bend. ", "method": "Plane-wave PAW DFT, with waves that fade out about a cutoff of 510 eV and end at 561, a shifted 2×2×1 k-mesh and 0.2 eV of Gaussian smearing, extrapolated to none. The meta-GGA r²SCAN relaxed all the atoms. The screened hybrid HSE06, the meta-GGA LAK and the GGA PBEsol are single points on its structures. Each functional's last run had a search for lower electronic states, and a free spin unless a note says otherwise. A hybrid gives the oxide the widest gap of these, and is the least suited to the metal. The learned potential PET-MAD relaxed 13 starts at this site. r²SCAN relaxed 1 of the resulting forms. Before r²SCAN's lowest form was chosen, another learned potential relaxed 64 distortions of the best so far, which gave no new form to try. The lattice is the clean stack's. Every formation energy includes r²SCAN's step to a 4×4×1 mesh, which is +0.01 eV. The oxide's band edges are its bulk's in the same functional, lined up by the potential at its inner atoms. A glass's lie in the tails of its bands. The cell is neutral, so any charge on the defect comes from the electrodes, whose Fermi level sets it. Every value is for this cell's 8.0 × 10¹³ defects per cm², with no correction to a lone defect. Inside the oxide that density favours smaller charges, lowers a positive defect's levels and raises a negative one's. No value has vibrations or temperature.", "known_errors": "Against 10 measured barriers for electrons, in stacks with stoichiometric interfaces, HSE06 was 1.34 eV off on average (42% of their size), mostly too low. That failed our check, as it did no better between like cases than predicting no change. Against 8 measured barriers for electrons, in stacks with oxidised interfaces, HSE06 was 0.80 eV off on average (25% of their size), mostly too low. That failed our check, as it did no better between like cases than predicting no change. A defect's shift of the barrier had the measured sign in 9 of 9 cases in HSE06, as a median over sites, though 7 of those medians were under 0.1 eV. No formation energy or size of a shift was checked. Where this model's barriers differ from a real gate's, a defect inside the oxide can take another charge there, and its energy differs by about its charge times that. In r²SCAN, doubling the cell's area (at one k-point) lowered the formation energies of charged defects inside the oxide by 0.07 to 0.21 eV in HfO₂ (four cases, averaging 3.5% of their mean size) and by 0.4 to 0.5 eV in SiO₂ (three, 23%). It moved two in amorphous Al₂O₃ by −0.1 and +0.7 eV, the second of which had rebuilt the small cell's glass, and two at an interface by up to 0.06 eV. A harder search, from other random starts, agreed within 0.02 eV in 22 of 23 sampled cases, and lowered one O vacancy in a glass by 1.4 eV (23%). Both used only PET-MAD. Further starts from another learned potential lowered 5 of 50 cases by over 0.1 eV, by a median of 0.4 eV (19%) and up to 4.8, and the method says whether this case had those. No search annealed, so a lower form can still be missed, above all in a glass.", "conventions": "A formation energy exchanges atoms with F₂ molecules and O₂ molecules. Edges and peaks count from the Fermi level, and the near atoms' places from the defect, with z rising through the oxide from interface 1 to 2. The barrier runs from the Fermi level to the oxide's conduction edge. The bands' shift fades towards a far electrode because the two are shorted. The barrier's shift follows that of the bands back to the nearer interface, and a positive one raises the electrode's effective work function. A peak is one in the density of Kohn–Sham states on the oxide's atoms near the defect, between −5 and +2.8 eV, and isn't a charge transition level. An orbital of both spins that lay wholly on those atoms would count as two states.", "the_site_in_the_clean_stack_in_r²SCAN": [{"atom": "O275", "bonds_angstrom": ["Si 1.62", "Ta 1.97"], "bader_charge": -1.48}], "formation_energy_eV": {"HSE06": 0.16, "LAK": 0.39, "r²SCAN": 0.3, "PBEsol": 0.29}, "electron_barrier_of_the_clean_interface_eV": {"HSE06": 3.34, "LAK": 2.73, "r²SCAN": 3.01, "PBEsol": 2.63}, "shift_of_that_barrier_eV": {"HSE06": -0.34, "LAK": -0.33, "r²SCAN": -0.32, "PBEsol": -0.29}, "agreement_of_the_functionals": {"formation_energy": "the same sign in all, with a spread of 0.23 eV, or 81% of its mean size", "shift_of_the_barrier": "the same sign in all, with a spread of 0.05 eV, or 16% of its mean size"}, "relaxed_structure": {"r²SCAN": {"bonds_angstrom": {"F282": {"Si195": 1.62, "Ta116": 2.61}}, "largest_move_of_a_host_atom_angstrom": {"within 5 Å": 0.32, "beyond": 0.16}, "near_atoms_angstrom": {"F282": [0.0, 0.0, 0.0], "Si195": [0.6, 0.24, 1.49], "Ta116": [-0.37, -0.15, -2.58], "O151": [-0.6, 0.48, 2.5], "O180": [1.76, 1.34, 1.44], "O236": [1.26, -1.09, 2.07], "N122": [1.89, 0.4, -2.61], "O192": [2.68, -1.78, -0.48], "N112": [-2.46, -0.45, -2.13], "O159": [1.63, 2.78, -0.62], "N106": [-0.66, 2.04, -2.54], "N111": [0.28, -2.2, -2.5], "Si245": [2.72, 2.13, 0.38], "O240": [-1.68, -3.02, -0.36], "O256": [-1.34, 2.81, 1.86], "Si203": [-1.73, 1.56, 2.82], "O272": [-3.18, 2.16, 0.08]}}}, "electrons": {"HSE06": {"oxide_edges_nearest_the_defect_in_the_clean_stack_eV": {"valence": -4.13, "conduction": 3.34}, "those_edges_as_the_layer_of_defects_shifts_them_eV": {"valence": -4.3, "conduction": 3.17}, "peaks_that_it_adds_in_that_gap": "none found", "bader_electrons_gained_by_the_electrode": 0.52, "bader_charges": {"F282": -0.88, "Si195": 3.35, "Ta116": 1.93}, "their_changes_from_the_clean_stack": {"Si195": 0.02, "Ta116": -0.39}, "spin_on_the_near_atoms_muB": 0.0, "shift_of_the_oxide's_bands_eV_by_distance_from_that_interface": {"4 Å": -0.17, "7 Å": -0.22, "10 Å": -0.19, "13 Å": -0.12, "16 Å": -0.06}}, "LAK": {"oxide_edges_nearest_the_defect_in_the_clean_stack_eV": {"valence": -3.5, "conduction": 2.72}, "those_edges_as_the_layer_of_defects_shifts_them_eV": {"valence": -3.66, "conduction": 2.56}, "peaks_that_it_adds_in_that_gap": "none found", "bader_electrons_gained_by_the_electrode": 0.53, "bader_charges": {"F282": -0.89, "Si195": 3.39, "Ta116": 1.99}, "their_changes_from_the_clean_stack": {"Si195": 0.01, "Ta116": -0.4}, "spin_on_the_near_atoms_muB": 0.0, "shift_of_the_oxide's_bands_eV_by_distance_from_that_interface": {"4 Å": -0.17, "7 Å": -0.22, "10 Å": -0.18, "13 Å": -0.12, "16 Å": -0.06}}, "r²SCAN": {"oxide_edges_nearest_the_defect_in_the_clean_stack_eV": {"valence": -3.36, "conduction": 3.01}, "those_edges_as_the_layer_of_defects_shifts_them_eV": {"valence": -3.51, "conduction": 2.85}, "peaks_that_it_adds_in_that_gap": "none found", "bader_electrons_gained_by_the_electrode": 0.51, "bader_charges": {"F282": -0.88, "Si195": 3.37, "Ta116": 1.91}, "their_changes_from_the_clean_stack": {"Si195": 0.02, "Ta116": -0.38}, "spin_on_the_near_atoms_muB": 0.0, "shift_of_the_oxide's_bands_eV_by_distance_from_that_interface": {"4 Å": -0.16, "7 Å": -0.21, "10 Å": -0.18, "13 Å": -0.11, "16 Å": -0.05}}, "PBEsol": {"oxide_edges_nearest_the_defect_in_the_clean_stack_eV": {"valence": -3.0, "conduction": 2.63}, "those_edges_as_the_layer_of_defects_shifts_them_eV": {"valence": -3.14, "conduction": 2.49}, "peaks_that_it_adds_in_that_gap": "none found", "bader_electrons_gained_by_the_electrode": 0.46, "bader_charges": {"F282": -0.86, "Si195": 3.28, "Ta116": 1.81}, "their_changes_from_the_clean_stack": {"Si195": 0.02, "Ta116": -0.35}, "spin_on_the_near_atoms_muB": 0.0, "shift_of_the_oxide's_bands_eV_by_distance_from_that_interface": {"4 Å": -0.14, "7 Å": -0.19, "10 Å": -0.16, "13 Å": -0.1, "16 Å": -0.04}}}, "run_times": ["search of the defect's forms with the learned potential PET-MAD (281 atoms): 257 s on 16 vCPUs (Intel Xeon).", "relaxation with r²SCAN, 2 runs (281 atoms): 135 to 402 s each on 16 vCPUs (AMD EPYC).", "single point with r²SCAN, 4 runs (281 atoms): 370 to 1,183 s each on 32 vCPUs (AMD EPYC, Intel Xeon).", "relaxations with a learned potential, and not DFT (281 atoms): 17 s on one shared H100.", "single point with HSE06, 2 runs (281 atoms): 192 to 224 s each on one H200.", "single point with LAK, 2 runs (281 atoms): 858 to 1,205 s each on 32 vCPUs (AMD EPYC).", "single point with PBEsol, 2 runs (281 atoms): 390 to 625 s each on 32 vCPUs (AMD EPYC)."]}